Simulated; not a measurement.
{"formula": "CuInP2S6", "space_group": "Cc", "property": "band gap", "method": {"name": "HSE06, without phonons or spin–orbit coupling, but for the values that name the coupling", "program": "dft", "known_error": "In our tests on 80 compounds of Cu or Ag, HSE06 missed the measured gap by 0.35 eV on average, and was usually too narrow."}, "notes": ["HSE06's band edges were sought on its k-mesh, at points where the ground state's bands lie at or near their edges, and where its own levels pointed to a narrower gap. So a place that symmetry doesn't fix is usually taken from those bands, and is only rough.", "Coordinates of k are in the reciprocal axes of the conventional cell."], "structure": {"cell": {"a": 6.092, "b": 10.552, "c": 13.259, "beta": 98.86}, "sites": [["Cu", "4a", 0, 0.0852, 0], ["In", "4a", 0.0405, 0.2483, 0.6358], ["P", "4a", 0.0101, 0.418, 0.0356], ["P", "4a", 0.0626, 0.4172, 0.206], ["S", "4a", 0.1343, 0.4137, 0.4914], ["S", "4a", 0.1741, 0.0971, 0.4891], ["S", "4a", 0.1786, 0.2659, 0.9888], ["S", "4a", 0.396, 0.4245, 0.2485], ["S", "4a", 0.4016, 0.073, 0.2442], ["S", "4a", 0.4282, 0.2469, 0.7451]], "relaxed_in": "r²SCAN+rVV10", "starting_structure": "a calculated one from the Open Quantum Materials Database"}, "values": {"band_gap_eV": 2.68, "gap_type": "indirect, but nearly direct", "valence_top_at": "near k = (0.34, 0.97, −0.24)", "conduction_bottom_at": "Γ", "least_direct_gap_eV": 2.69, "least_direct_gap_at": "Γ", "band_gap_with_spin_orbit_eV": 2.65}, "ground_state": {"method": "r²SCAN+rVV10", "program": "dft", "energy_above_hull_meV_per_atom": 1, "band_gap_eV": 1.92, "magnetic_order": "none"}, "notes_on_the_results": {"notes": ["The gap with spin–orbit coupling is HSE06's, less the 0.03 eV that the coupling takes from the gap in r²SCAN on this structure."]}, "run_times": {"this_property": ["HSE06 single point with band energies (20 atoms, 30 k-points, bands at 6 k-points): 43 s on 16 vCPUs (AMD EPYC).", "r²SCAN single point (20 atoms, 32 k-points): 17 s on 4 vCPUs (AMD EPYC).", "r²SCAN single point (20 atoms, 108 k-points): 17 s on 16 vCPUs (AMD EPYC).", "r²SCAN single point with band energies (20 atoms, 32 k-points, bands at 80 k-points): 25 s on 16 vCPUs (AMD EPYC).", "r²SCAN single point with band energies (20 atoms, 32 k-points, bands at 5 k-points): 21 s on 4 vCPUs (AMD EPYC).", "r²SCAN+SOC single point with band energies (20 atoms, 32 k-points, with a search for the band edges over many further k-points): 92 s on 16 vCPUs (AMD EPYC).", "Together these used 50 vCPU-minutes.", "Of these, the runs added for a study of the band edges with spin–orbit coupling (methods run: r²SCAN, r²SCAN+SOC) used 38 vCPU-minutes.", "A calculation may also rest on runs that weren't added for it."]}}